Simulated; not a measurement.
{"formula": "CsBa2Ta3O10", "space_group": "P4/mmm", "property": "point defect", "of": {"defect": "Ta vacancy", "site_is_one_of": [["Ta", "1d", 0.5, 0.5, 0.5], ["Ta", "2h", 0.5, 0.5, 0.2109]]}, "method": {"name": "HSE06 supercell at one k-point, with the atoms held where r²SCAN left them after a search in PBEsol, and corrected for its size", "program": "VASP 6.6.1, with our DFT code for the band gap and the permittivities, and pydefect 0.10.1 for the correction", "known_error": "This sort of defect wasn't checked systematically, but donors' levels deeper than 0.1 eV were 0.3 eV from measured ones on average, and anion vacancies' 0.5 eV; it binds localised holes less deeply than our study in r²SCAN, by up to 2 eV in the widest gaps."}, "notes": ["Charges from +1 to −5 were calculated, in a supercell of 128 atoms whose images lie 11.2 Å apart. There, at one mean-value k-point, away from Γ, VASP relaxed 52 defect structures with PBEsol, and then, with r²SCAN, the best at each charge that the defect held. A relaxation stops, often at its first step in the second functional, once it is predicted to gain under 4 meV more in the first or 8 meV in the second, and that gain is counted. One that runs out of steps may have up to 50 meV left. The size correction (after Kumagai and Oba) uses a static permittivity of 15 to 35 by axis.", "VASP then ran HSE06 on six of the defect's structures and on the perfect cell, with the atoms held. Those are the states that were stable in r²SCAN or might become so, and the hybrid hasn't tested any other charge. The valence-band top is the perfect cell's highest level, moved by r²SCAN's step from its k-point to the true top, and the gap of 3.4 eV is HSE06's by our DFT code. These values leave out spin–orbit coupling, which hardly changes the ground state's gap.", "Only the nearest neighbours are listed, so longer bonds may be left out.", "In such a compound of Ta, HSE06's gap may be too wide as well as too narrow, and the levels' depths err with it.", "The remaining notes are on the crystal's structure and ground state.", "The gap in r²SCAN is typically 20 to 30% too narrow, by our tests."], "caution": "Some of these results are doubtful; see the notes after them.", "structure": {"cell": {"a": 3.963, "c": 15.901}, "sites": [["Cs", "1a", 0, 0, 0], ["Ba", "2g", 0, 0, 0.3566], ["Ta", "1d", 0.5, 0.5, 0.5], ["Ta", "2h", 0.5, 0.5, 0.2109], ["O", "2e", 0, 0.5, 0.5], ["O", "2h", 0.5, 0.5, 0.1001], ["O", "2h", 0.5, 0.5, 0.376], ["O", "4i", 0, 0.5, 0.2357]], "relaxed_in": "r²SCAN", "starting_structure": "a calculated one, made by putting other elements into a structure from the Materials Project or the Crystallography Open Database and relaxing it with the learned potential PET-OMat"}, "values": {"host_band_gap_eV": 3.38, "stable_charges": null, "transition_levels": [{"charges": "+1/-1", "above_valence_band_eV": null, "below_conduction_band_eV": null}, {"charges": "-1/-2", "above_valence_band_eV": 1.46, "below_conduction_band_eV": 1.92}, {"charges": "-2/-5", "above_valence_band_eV": 1.47, "below_conduction_band_eV": 1.91}]}, "ground_state": {"method": "r²SCAN", "program": "our DFT code", "energy_above_hull_meV_per_atom": 0, "magnetic_order": "none"}, "notes_on_the_results": {"notes": ["The study in r²SCAN has these doubts. At a charge of +1, but for the move of the valence-band top to HSE06's, holes are bound hardly more deeply than in the perfect crystal, if at all, and may lie on the host. So that charge isn't counted. By this method a hole also traps itself in the perfect crystal, by 0.51 eV, so no more than the rest of its depth binds it to the defect. Whether a charge more positive than 0 is stable isn't known, since that turns on an energy that this method can't give. The hybrid ran only on its structures, so a level beside a charge of +1 isn't settled here either.", "As the Fermi level rises through the gap, the defect's charge seems to go from +1 to −1, then −2, then −5. (+1/−1) isn't settled: at a charge of 0, its hole might trap itself in so polar a crystal, and no distortion that would trap it was calculated. Whatever that state's energy, the charges +1 and −1 cross 1.32 eV above the valence-band top and 2.06 eV below the conduction-band bottom, so the acceptor level is at least that deep. The charge of +1 may not be stable at all, since the state at a charge of 0 may lie lower. (−1/−2) lies 1.46 eV above the valence-band top and 1.92 eV below the conduction-band bottom. (−2/−5) lies 1.47 eV above the valence-band top and 1.91 eV below the conduction-band bottom. It takes more than one electron at once (negative U), and there the charge −3 lies 0.32 eV higher and −4 lies 0.12 eV higher.", "Counting from the valence-band top, the study from r²SCAN's energies, in the same gap, has (+1/−1) unsettled at 1.28 eV; (−1/−4) at 1.37 eV; (−4/−5) at 1.60 eV. That study's energy at a charge of −4 isn't plain r²SCAN's, whose self-interaction tends to spread a carrier. The trapped hole's energy is taken from its orbital, as calculated in the same structure without that carrier. Not all of that study's levels are settled.", "At a charge of −5, its 6 nearest O (at first 1.98 Å away) move by 0.1 to 0.6 Å outwards. At a charge of −2, with one unpaired electron and 89% of the atoms' spin on two O, one O atom nearby moves 1.4 Å, and then has 1 O at 1.37 Å. At a charge of −1, one O atom nearby moves 1.7 Å, and then has 2 O at 1.47 Å. At a charge of +1, one O atom nearby moves 1.8 Å, into the empty site, and then has 2 O at 1.39 to 1.63 Å, while one other O atom moves 1.2 Å, and 4 atoms have between them formed 2 O–O bonds of 1.39 Å.", "At a charge of −2, HSE06 leaves a force of 2.0 eV/Å, net of any in the perfect cell, on an atom, so that state might gain up to some tenths of an eV by relaxing. With self-interaction taken out, the study in r²SCAN traps a hole 1.60 eV from the valence-band top, at a charge of −4. Methods can differ by half an eV or more on such a carrier, even on one structure.", "At a charge of 0 at least one starting structure didn't settle, or rearranged the whole cell, and is left out. It didn't settle on every site, so a lower one may have been missed. At a charge of −3 or above, the vacancy's holes can bond the anions around it in many ways. So further starting structures brought those anions together, or moved one towards the empty site. The most promising new structures, if any, were also relaxed in r²SCAN, and count where it finds them clearly lower. A still lower one isn't ruled out. At a charge of −5 the correction for the cell's size is 1.1 eV. It takes the charge as a point, and hasn't been tested here at so high a charge, so what rests on that state is less sure than usual."]}, "run_times": {"this_property": ["Our DFT code, HSE06 single point with band energies (16 atoms, 36 k-points, bands at 3 k-points): 77 s on 16 vCPUs (Intel Xeon).", "Our DFT code, r²SCAN single point with band energies (16 atoms, 98 k-points, bands at 4 k-points): 19 s on 4 vCPUs (Intel Xeon).", "Our DFT code, r²SCAN DFPT Γ-point phonons, permittivity and Born charges with their ground state (16 atoms, 64 k-points, further k-points of its own for the field's response): 50 s on 16 vCPUs (Intel Xeon).", "pydefect, finite-size charge corrections, 67 runs: 2 to 18 s each on 4 vCPUs, summing to 3.8 min.", "Its runs, timed or not, include those on the perfect crystal, and the semilocal search for the defect's structures."]}}